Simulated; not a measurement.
{"formula": "Ag2Zn3", "space_group": "C2/m", "property": "plasma frequency and Fermi velocity", "method": {"name": "r²SCAN", "program": "The DFT code and BoltzTraP2 26.3.1", "known_error": "In our tests on 28 metals, its plasma frequencies missed the measured ones by 13% in the median and were mostly too high, most of all in the magnets Fe and FeSn, at 1.7 and 2.6 times the measured."}, "notes": ["BoltzTraP2 interpolated the bands from 5539 irreducible k-points. The sums over the Fermi surface are at 300 K, without spin–orbit coupling. The plasma frequency is Drude's, unscreened. All electrons are taken to have one mean free path λ, which isn't calculated. Correlations that make electrons heavier are left out."], "values": {"plasma_frequency_eV": 8.05, "rms_fermi_velocity_1e5_m_per_s": 13.1, "resistivity_times_mean_free_path_1e-16_ohm_m2": 10.5, "lowest_plasma_frequency_eV": 7.65, "highest_plasma_frequency_eV": 8.34, "resistivity_times_mean_free_path_along_best_axis_1e-16_ohm_m2": 9.75, "resistivity_times_mean_free_path_along_worst_axis_1e-16_ohm_m2": 11.3}, "structure": {"cell": {"a": 9.783, "b": 3.072, "c": 6.998, "beta": 133.62}, "sites": [["Ag", "4i", 0.1938, 0, 0.7811], ["Zn", "2a", 0, 0, 0], ["Zn", "4i", 0.3999, 0, 0.6154]], "relaxed_in": "r²SCAN", "starting_structure": "a calculated one from the Alexandria database"}, "ground_state": {"method": "r²SCAN", "program": "dft", "energy_above_hull_meV_per_atom": 27, "magnetic_order": "none"}, "notes_on_the_results": {"notes": ["The plasma frequency is 8.34 eV along b, 8.14 at 8° from the normal to the bc plane and 7.65 at 8° from c, with a root mean square of 8.05. On their own k-mesh, these sums have 0.22 states per eV and atom at the Fermi level.", "The resistivity times λ is 9.75 × 10⁻¹⁶ Ω m² along b, 10.5 at 18° from the normal to the bc plane and 11.3 at 18° from c, with a harmonic mean of 10.5."]}, "run_times": {"this_property": ["r²SCAN single point with band energies, 4 runs (5 atoms, 648 k-points): from 16 s to 23 s (both of those: bands at 320 k-points) on 4 vCPUs (AMD EPYC), summing to 78 s.", "r²SCAN single point with band energies, 7 runs (5 atoms, 648 k-points): from 9 s (bands at 792 k-points) to 13 s (bands at 1,385 k-points) on 16 vCPUs (AMD EPYC), summing to 71 s.", "BoltzTraP2, band interpolation and Boltzmann transport, 3 runs (5 atoms, 3 bands): from 10 s (248 irreducible k-points) to 28 s (1,877 irreducible k-points) on 4 vCPUs (AMD EPYC), summing to 50 s.", "BoltzTraP2, band interpolation and Boltzmann transport (5 atoms, 3 bands, 5,539 irreducible k-points): 90 s on 32 vCPUs (AMD EPYC).", "Together these used 75 vCPU-minutes."]}}